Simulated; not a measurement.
{"formula": "K3La2CeSe6", "space_group": "C2/m", "property": "orbital make-up of the electronic states", "method": {"name": "r²SCAN+rVV10, with Löwdin's projections of the states", "program": "our DFT code", "known_error": "In our tests on 61 crystals, our DFT code and VASP agreed within 0.05 eV on a centre and 1 point on a share nine times in ten, but another choice of orbitals often changes a share by 10 to 60% of itself, and typically moves a centre by 0.1 eV, or by 0.3 for an early metal's d and 0.7 for a metal's p."}, "notes": ["Our DFT code projects the states on free atoms' orbitals, made orthogonal by Löwdin's method, and our own script averages over energy, so counts and shares are approximate.", "A shell's centre is the mean energy of the middle 80% of its filled states, over all its element's atoms, and its marks are the means around their 10% and 90% points. Its count includes its share of the bonds, so a formally empty shell has one too.", "Energies are from the valence-band top, and states are counted down to −12 eV, or −17 for K 3p, La 5d, Ce 5d and Se 4p. A shell may have gaps between its marks, so its centre is a mean and needn't be a level. Weight in a distant band can pull a mark far out, and the centre too.", "The shares of the highest filled and the lowest empty state are means over any states that are degenerate with them. Those within 0.3 eV can differ, since a flatter band nearby can outweigh that state.", "The rest of the states lies in shells that aren't named, such as most elements' outer s, or in no orbital, as between the atoms. Most metals' empty p shells aren't projected on, so their neighbours' counts and shares take in part of that weight.", "The d shells of La and Ce are wide enough to take in part of the neighbours' states, so their weight in the filled states can be too high.", "The f shell of La is empty in the free atom, so its count is mixed in from other states, and its weight in the filled states depends much on the projection.", "These states are calculated without spin–orbit coupling, which would split Ce 4f and Se 4p.", "The remaining notes are on the crystal's structure and ground state.", "r²SCAN leaves the 4f electron of trivalent Ce at the Fermi level, which can make an insulator a metal. A partly filled 4f shell has several states in r²SCAN, and a calculation can end in one that is up to 0.1 eV per atom above the lowest.", "r²SCAN+rVV10 can choose the wrong magnetic order, or give one to a crystal that really has none."], "caution": "The crystal's structure or ground state is in some doubt; see the notes after the results.", "structure": {"cell": {"a": 7.62, "b": 13.2, "c": 7.953, "beta": 108.63}, "sites": [["K", "2a", 0, 0, 0], ["K", "4g", 0, 0.3332, 0], ["La", "4h", 0, 0.1666, 0.5], ["Ce", "2d", 0, 0.5, 0.5], ["Se", "4i", 0.2409, 0, 0.715], ["Se", "8j", 0.2371, 0.3346, 0.715]], "relaxed_in": "r²SCAN+rVV10", "starting_structure": "a calculated one from the Alexandria database"}, "values": {"filled_shells": {"K 3p": {"electrons_per_atom": 6.0, "centre_eV": -14.28, "lower_mark_eV": -14.4, "upper_mark_eV": -14.2}, "La 5d": {"electrons_per_atom": 1.7, "centre_eV": null, "lower_mark_eV": null, "upper_mark_eV": -2.3}, "La 4f": {"electrons_per_atom": 0.2, "centre_eV": -2.07, "lower_mark_eV": -2.9, "upper_mark_eV": -1.7}, "Ce 5d": {"electrons_per_atom": 1.7, "centre_eV": null, "lower_mark_eV": null, "upper_mark_eV": -2.3}, "Ce 4f": {"electrons_per_atom": 1.2, "centre_eV": -0.24, "lower_mark_eV": -2.0, "upper_mark_eV": 0.0}, "Se 4p": {"electrons_per_atom": 4.8, "centre_eV": -2.58, "lower_mark_eV": -3.4, "upper_mark_eV": -1.8}}, "shares_within_0.3_eV_of_the_valence_band_top_percent": {"Ce 4f": 99}, "shares_within_0.3_eV_of_the_conduction_band_bottom_percent": {"Ce 4f": 77, "La 5d": 11, "Ce 5d": 4, "Se 4p": 3, "La 4f": 1, "the rest": 4}, "shares_of_the_highest_filled_state_percent": {"Ce 4f": 100}, "shares_of_the_lowest_empty_state_percent": {"La 5d": 52, "Ce 5d": 26, "Se 4p": 7, "the rest": 15}, "other_spins_edge_below_the_valence_band_top_eV": 1.53, "other_spins_edge_above_the_conduction_band_bottom_eV": 0.05, "top_and_bottom_have_opposite_spins": false}, "ground_state": {"method": "r²SCAN+rVV10", "program": "our DFT code", "energy_above_hull_meV_per_atom": 0, "magnetic_order": "ferromagnetic", "kind_of_order_is_decided_in_this_method": false}, "notes_on_the_results": {"notes": ["Part of La 5d lies far down, among the s bands, which pull its lower mark down to −11.2 eV, and can pull its centre too, which comes out at −3.60 eV, so neither is given as a value.", "Part of Ce 5d lies far down, among the s bands, which pull its lower mark down to −11.2 eV, and can pull its centre too, which comes out at −3.60 eV, so neither is given as a value.", "The highest energy at which K 3p holds most of the states is −14.20 eV, and the next band begins 1.15 eV above that.", "The remaining notes are on the crystal's structure and ground state.", "The magnetic order is undecided, since the lowest states are too close to rank with confidence. The spins lie 7.6 Å or more apart and hardly couple, so they would be paramagnetic at all but the lowest temperatures.", "Beside the open 4f shell of trivalent Ce, the gap in r²SCAN+rVV10 usually opens at the 4f levels, and one of this size was typically a third of HSE06's in our tests."]}, "run_times": {"this_property": ["Our DFT code, r²SCAN+rVV10 single point with density of states (12 atoms, 4×4×4 k-mesh, 648-point k-mesh for the density of states, spin-polarised): 2.9 min on 16 vCPUs (Intel Xeon)."]}}